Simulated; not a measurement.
{"formula": "Cu2ZnSnTe3Se", "space_group": "Cm", "property": "band gap", "method": {"name": "HSE06, without phonons or spin–orbit coupling, but for the values that name the coupling", "program": "dft", "known_error": "In our tests on 80 compounds of Cu or Ag, HSE06 missed the measured gap by 0.35 eV on average, and was usually too narrow."}, "notes": ["The change that spin–orbit coupling makes to the gap is from HSE06 made self-consistent with it.", "Coordinates of k are in the reciprocal axes of the conventional cell.", "The remaining notes are on the crystal's structure and ground state.", "r²SCAN+rVV10 puts Cu's and Ag's filled d levels too high, so such a compound's gap is typically 0.6 to 1.1 eV too narrow, and can close."], "caution": "Some of these results are doubtful; see the notes after them.", "structure": {"cell": {"a": 8.442, "b": 8.486, "c": 7.314, "beta": 125.14}, "sites": [["Cu", "4b", 0, 0.2371, 0], ["Zn", "2a", 0.48, 0, 0.4783], ["Sn", "2a", 0.0041, 0, 0.4831], ["Te", "2a", 0.599, 0, 0.2122], ["Te", "4b", 0.1305, 0.2619, 0.7618], ["Se", "2a", 0.1216, 0, 0.2208]], "relaxed_in": "r²SCAN+rVV10", "starting_structure": "a calculated one from the Open Quantum Materials Database"}, "values": {"band_gap_eV": 0.4, "gap_type": "indirect", "valence_top_at": "Γ", "conduction_bottom_at": "zone-boundary point k = (1, 0, −0.5)", "least_direct_gap_eV": 0.53, "least_direct_gap_at": "Γ", "band_gap_with_spin_orbit_eV": 0.25, "least_direct_gap_with_spin_orbit_eV": 0.37}, "ground_state": {"method": "r²SCAN+rVV10", "program": "dft", "energy_above_hull_meV_per_atom": 42, "band_gap_eV": 0.0, "band_gap_with_spin_orbit_eV": 0.0, "magnetic_order": "none"}, "notes_on_the_results": {"notes": ["In so narrow a gap the coupling may have inverted the bands, which this calculation doesn't check."]}, "run_times": {"this_property": ["HSE06 single point with band energies, 4 runs (8 atoms): from 67 s (45 k-points, bands at 3 k-points) to 2.5 min (75 k-points, bands at 5 k-points) on 16 vCPUs (AMD EPYC), summing to 7.2 min.", "HSE06 single point, 2 runs (8 atoms): 51 s (45 k-points) and 74 s (75 k-points) on 16 vCPUs (AMD EPYC).", "HSE06+SOC single point with band energies, 5 runs (8 atoms, 45 k-points): from 3.9 min (bands at 2 k-points) to 14 min (bands at 17 k-points) on 32 vCPUs (AMD EPYC), summing to 37 min.", "Together these used 22 vCPU-hours."]}}